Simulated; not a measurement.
{"formula": "K4CaPu3O8", "space_group": "R-3m", "property": "band gap", "method": {"name": "HSE06, without phonons or spin–orbit coupling", "program": "dft"}, "notes": ["HSE06 exaggerates a metal's splitting of the spins, and can make a half-metal of one that really has no such gap, or no moments.", "The calculation keeps the crystal's symmetry, so it could miss a gap that needs orbitals or charges to order, or atoms to pair.", "The remaining notes are on the crystal's structure and ground state.", "A partly filled 5f shell has several states in r²SCAN, and a calculation can end in one that is up to 0.1 eV per atom above the lowest, with another gap and another ranking of the magnetic orders.", "r²SCAN can give a metal moments that are too large, or that the real one lacks, and can choose the wrong order."], "caution": "Some of these results are doubtful; see the notes after them.", "values": {"band_gap_eV": 0.0, "gap_of_one_spin_eV": 5.48}, "structure": {"cell": {"a": 7.104, "c": 18.532}, "sites": [["K", "3a", 0, 0, 0], ["K", "9e", 0.5, 0, 0], ["Ca", "3b", 0, 0, 0.5], ["Pu", "9d", 0.5, 0, 0.5], ["O", "6c", 0, 0, 0.23], ["O", "18h", 0.1603, 0.8397, 0.1037]], "relaxed_in": "r²SCAN", "starting_structure": "a calculated one from the Alexandria database"}, "ground_state": {"method": "r²SCAN", "program": "dft", "energy_above_hull_meV_per_atom": 0, "band_gap_eV": 0.0, "band_gap_with_spin_orbit_eV": 0.0, "magnetic_order": "ferromagnetic", "kind_of_order_is_decided_in_this_method": false}, "notes_on_the_results": {"notes": ["The bands touch, cross or nearly do, so any gap is under 0.05 eV.", "The band edges aren't followed once the gap has closed, so how far the bands overlap or have crossed is unknown.", "It is a half-metal in HSE06: the minority spin has a gap of 5.48 eV, with the Fermi level about 3.2 eV above the gap's lower edge.", "HSE06's state is the lower of two that were found with the d or f orbitals filled differently, by 5 meV per atom.", "In r²SCAN it is a half-metal too.", "The remaining notes are on the crystal's structure and ground state.", "The ground state's moments on plutonium are the spins alone, without the orbital moments that spin–orbit coupling brings. The real moments on plutonium, and their order, may be quite different, or they may vanish.", "The magnetic order is undecided, since the lowest states are too close to rank with confidence.", "The ground state's Fermi level lies about 0.2 eV above a gap of about 0.3 eV, with 2 electrons between them for every 16 atoms, and about 0.2 eV below a gap of about 0.3 eV, with 1 hole between them for every 16 atoms. r²SCAN puts the filled 5f levels of plutonium too high and the empty ones too low, which can close a gap, and then makes its magnetic order unreliable. Such salts are usually insulators, so the real crystal may well have a gap."], "on_the_method": {"known_error": "In our tests HSE06 and r²SCAN disagreed on which magnets are half-metals, as on Co₂MnSi and Co₂FeSi, and we have no test of one spin's gap against measurement."}}, "run_times": {"this_property": ["HSE06 single point with band energies (16 atoms, 4×4×4 k-mesh, bands at 2 k-points, spin-polarised): 3.5 min on 16 vCPUs (Intel Xeon).", "HSE06 single point with band energies, 3 runs (16 atoms, 4×4×4 k-mesh, spin-polarised): from 4.9 min (bands at 2 k-points) to 8.1 min (bands at 15 k-points) on 32 vCPUs (Intel Xeon), summing to 21 min.", "PBEsol+U single point, 2 runs (16 atoms, 2×2×2 k-mesh, spin-polarised): 12 to 15 s each on 4 vCPUs.", "PBEsol+U search for the lowest filling of the orbitals (16 atoms, 2×2×2 k-mesh, spin-polarised, light settings): 3.2 min on 4 vCPUs (Intel Xeon).", "Together these used 12 vCPU-hours."]}}